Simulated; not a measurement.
{"formula": "Pb2ZrTiO6", "space_group": "R3m", "property": "large polarons", "method": {"name": "r²SCAN, by Fröhlich's model and Feynman's solution of it, from the band masses, the Born charges and the vibrations at Γ", "program": "dft", "known_error": "In our tests on six simple semiconductors and halides, the electrons' coupling lay within 20% of the value that follows from measurements in five (listed by Devreese, arXiv:cond-mat/0004497) and was half of it in CuCl (whose measured phonon we took from memory), and holes, edges of d or f bands and compounds of Pb, Bi or Po weren't tested."}, "notes": ["Spin–orbit coupling is left out. Where the edge is made of the p, d or f levels of Pb, it can change a mass severalfold, and the other values change with the mass.", "Masses are in electron masses, at the polar phonons' energy from each band edge, and α is the Fröhlich coupling. The model leaves out short-range forces, which can trap a carrier whatever its α.", "Here k is in the reciprocal vectors of the cell that is given.", "The remaining notes are on the crystal's structure and ground state.", "In a wide-gap oxide of Ti, V, Nb, Ta, Mo or W, the gap in r²SCAN is typically 0 to 15% below the measured edge of absorption, by our tests."], "caution": "Some of these results are doubtful; see the notes after them.", "values": {"electron_frohlich_coupling": null, "electron_polaron_binding_meV": null, "electron_polaron_mass_m_e": null, "hole_frohlich_coupling": null, "hole_polaron_binding_meV": null, "hole_polaron_mass_m_e": null, "mean_longitudinal_polar_phonon_meV": null}, "structure": {"cell": {"a": 5.735, "c": 14.245}, "sites": [["Pb", "3a", 0, 0, 0], ["Pb", "3a", 0, 0, 0.4975], ["Zr", "3a", 0, 0, 0.7296], ["Ti", "3a", 0, 0, 0.2297], ["O", "9b", 0.1667, 0.8333, 0.2936], ["O", "9b", 0.1768, 0.8232, 0.7987]], "relaxed_in": "r²SCAN", "starting_structure": "a calculated one from the Materials Project"}, "ground_state": {"method": "r²SCAN", "program": "dft", "energy_above_hull_meV_per_atom": 31, "magnetic_order": "none"}, "notes_on_the_results": {"notes": ["A vibration at Γ is too near zero to tell whether the crystal would distort. It lies at 19i cm⁻¹, and its kinetic energy is 100% O.", "ε∞ is 6.11. What follows is for the undistorted crystal, and leaves out any vibration that stays imaginary with the long wave's own field. By the others, 1/ε∞ − 1/ε₀, as a mean over directions, is 0.154. The longitudinal polar modes that screen most lie between 28 and 86 meV. One mean stands for them only roughly. Of all this, only ε∞ counts as a value.", "Electrons, at Γ: the conductivity mass is 2.0, and α uses ⟨√m⟩² = 1.9, over 2 bands. Summed over the polar modes, α is 3.26, and with a mean phonon of 61 meV the length √(ħ/2mω) is 5.8 Å. The polaron is bound by 209 meV, and its mass is 4.2. The bands' mixing, which is left out, would make the polaron heavier. By direction and band, the masses run from about 0.77 to 5.0 or more, so one mass stands for them only roughly. So heavy a carrier, with so short a length, may really be a small polaron, which this model doesn't describe. None of these numbers for the electrons counts as a value, since the crystal may distort.", "Holes, at the zone-boundary point k = (0, 0.5, 1): the conductivity mass is 0.69, and α uses ⟨√m⟩² = 0.81. Summed over the polar modes, α is 2.16, and with a mean phonon of 61 meV the length √(ħ/2mω) is 8.8 Å. The polaron is bound by 136 meV, and its mass is 1.2. With the band's anisotropy, the coupling is taken to add to the polaron's mass as α = 2.63 would in a round band. By direction and band, the masses run from about 0.32 to 1.5 or more, so one mass stands for them only roughly. None of these numbers for the holes counts as a value, since the crystal may distort.", "The remaining notes are on the crystal's structure and ground state.", "Another structure of this formula, one from the Materials Project in space group P4mm, lies 10 meV per atom below the crystal."]}, "run_times": {"this_property": ["r²SCAN DFPT Γ-point phonons, permittivity and Born charges with their ground state (10 atoms, 4×4×4 k-mesh, 4×4×4 k-mesh for the density and further k-points of its own for the field's response): 17 s on 16 vCPUs (AMD EPYC).", "r²SCAN DFPT Γ-point phonons with their ground state (10 atoms, 320 k-points): 36 s on 16 vCPUs (AMD EPYC).", "r²SCAN single point with band energies, 2 runs (10 atoms, 4×4×4 k-mesh): 12 s (bands at 56 k-points) and 15 s (bands at 98 k-points) on 4 vCPUs (AMD EPYC).", "Together these used 16 vCPU-minutes."]}}